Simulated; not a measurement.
{"series": "decomposition of an adsorbed fragment, as the reaction changes (crystal: Si; face: (001)-2×1; cover of the other sites: none; site: the two atoms of one dimer; site's atoms: Ge and Ge; other atom's group: H)", "what_changes": "the reaction", "about": "These values are gathered from the members' own records, and the series may have further members that aren't given here. A pair of members is compared in the methods that have both. The methods disagree on it if two put it in opposite orders, each by more than any stated margin, and it's otherwise too close to tell if one is within that margin. Signs are counted likewise. A percentage is null where the mean size is within the margin. Agreement between methods doesn't show that they're right.", "quantities": [{"quantity": "the barrier from the lowest earlier minimum on the surface to the saddle, in eV", "methods_and_checks": ["Plane-wave PAW DFT on slabs in the DFT code, with no zero-point terms. A learned potential proposed the structures, r²SCAN+rVV10 converged them, and any other method is a single point on those. This sort of step missed our check against measurements. Against a barrier that we estimated from the measured lifetime of SiH₃ on Si(001) and an assumed prefactor, with zero-point terms added and the lowest of our mechanisms, r²SCAN+rVV10 was 0.34 eV too low (36% of its size). On the same structures the error was 0.34 eV (37%) in HSE06-D3(BJ), 0.53 eV (56%) in rev-vdW-DF2, 0.40 eV (43%) in RPBE. RPBE has no dispersion term, so can put a state that dispersion binds, as it does a large adsorbed molecule, far too high. The methods' agreement is therefore also counted without it."], "members": [{"member": "BH₂* → BH* + H*, at the two atoms of one dimer (Ge–BH₂ and Ge–H)", "note": "Its own record lists a doubt.", "r²SCAN+rVV10": 1.51, "HSE06-D3(BJ)": 1.6, "rev-vdW-DF2": 1.45, "RPBE": 1.55}, {"member": "GeH₃* → GeH₂* + H*, at the two atoms of one dimer (Ge–GeH₃ and Ge–H)", "note": "Only a part of the step has a saddle."}, {"member": "PH₂* → PH* + H*, at the two atoms of one dimer (Ge–PH₂ and Ge–H)", "note": "Its own record lists a doubt. In one of its states a bare dimer is flat, and the methods disagree on what that costs.", "r²SCAN+rVV10": 0.85, "HSE06-D3(BJ)": 1.03, "rev-vdW-DF2": 0.98, "RPBE": 1.02}, {"member": "SiH₃* → SiH₂* + H*, at the two atoms of one dimer (Ge–SiH₃ and Ge–H)", "note": "Its own record lists a doubt. In one of its states a bare dimer is flat, and the methods disagree on what that costs.", "r²SCAN+rVV10": 0.86, "HSE06-D3(BJ)": 0.97, "rev-vdW-DF2": 0.98, "RPBE": 1.08}], "agreement": {"margin": 0.03, "all methods but RPBE": {"on_each_member's_sign": {"agree": 3, "disagree": 0}, "on_each_pair's_order": {"agree": 2, "disagree": 0, "too_close_to_tell": 1}}, "all methods": {"on_each_member's_sign": {"agree": 3, "disagree": 0}, "on_each_pair's_order": {"agree": 2, "disagree": 1}}, "HSE06-D3(BJ) against r²SCAN+rVV10": {"on_each_member's_sign": {"agree": 3, "disagree": 0}, "on_each_pair's_order": {"agree": 2, "disagree": 0, "too_close_to_tell": 1}, "mean_difference": 0.127, "mean_absolute_difference_as_percent_of_the_mean_size": 11.8, "mean_absolute_difference_in_changes_between_members_as_percent_of_their_mean_size": 13.6}, "rev-vdW-DF2 against r²SCAN+rVV10": {"on_each_member's_sign": {"agree": 3, "disagree": 0}, "on_each_pair's_order": {"agree": 2, "disagree": 0, "too_close_to_tell": 1}, "mean_difference": 0.0633, "mean_absolute_difference_as_percent_of_the_mean_size": 9.6, "mean_absolute_difference_in_changes_between_members_as_percent_of_their_mean_size": 28.8}, "RPBE against r²SCAN+rVV10": {"on_each_member's_sign": {"agree": 3, "disagree": 0}, "on_each_pair's_order": {"agree": 2, "disagree": 0, "too_close_to_tell": 1}, "mean_difference": 0.143, "mean_absolute_difference_as_percent_of_the_mean_size": 13.4, "mean_absolute_difference_in_changes_between_members_as_percent_of_their_mean_size": 27.3}}}, {"quantity": "the largest rise on the whole way from the reactants to the products, any desorption included, in eV", "methods_and_checks": ["Plane-wave PAW DFT on slabs in the DFT code, with no zero-point terms. A learned potential proposed the structures, r²SCAN+rVV10 converged them, and any other method is a single point on those. This sort of step missed our check against measurements. Against a barrier that we estimated from the measured lifetime of SiH₃ on Si(001) and an assumed prefactor, with zero-point terms added and the lowest of our mechanisms, r²SCAN+rVV10 was 0.34 eV too low (36% of its size). On the same structures the error was 0.34 eV (37%) in HSE06-D3(BJ), 0.53 eV (56%) in rev-vdW-DF2, 0.40 eV (43%) in RPBE. RPBE has no dispersion term, so can put a state that dispersion binds, as it does a large adsorbed molecule, far too high. The methods' agreement is therefore also counted without it."], "members": [{"member": "BH₂* → BH* + H*, at the two atoms of one dimer (Ge–BH₂ and Ge–H)", "note": "Its own record lists a doubt.", "r²SCAN+rVV10": 1.51, "HSE06-D3(BJ)": 1.6, "rev-vdW-DF2": 1.45, "RPBE": 1.55}, {"member": "GeH₃* → GeH₂* + H*, at the two atoms of one dimer (Ge–GeH₃ and Ge–H)", "note": "Its own record lists a doubt. In one of its states a bare dimer is flat, and the methods disagree on what that costs.", "r²SCAN+rVV10": 0.57, "HSE06-D3(BJ)": 0.7, "rev-vdW-DF2": 0.65, "RPBE": 0.76}, {"member": "PH₂* → PH* + H*, at the two atoms of one dimer (Ge–PH₂ and Ge–H)", "note": "Its own record lists a doubt. In one of its states a bare dimer is flat, and the methods disagree on what that costs.", "r²SCAN+rVV10": 0.85, "HSE06-D3(BJ)": 1.03, "rev-vdW-DF2": 0.98, "RPBE": 1.02}, {"member": "SiH₃* → SiH₂* + H*, at the two atoms of one dimer (Ge–SiH₃ and Ge–H)", "note": "Its own record lists a doubt. In one of its states a bare dimer is flat, and the methods disagree on what that costs.", "r²SCAN+rVV10": 0.86, "HSE06-D3(BJ)": 0.97, "rev-vdW-DF2": 0.98, "RPBE": 1.08}], "agreement": {"margin": 0.03, "all methods but RPBE": {"on_each_member's_sign": {"agree": 4, "disagree": 0}, "on_each_pair's_order": {"agree": 5, "disagree": 0, "too_close_to_tell": 1}}, "all methods": {"on_each_member's_sign": {"agree": 4, "disagree": 0}, "on_each_pair's_order": {"agree": 5, "disagree": 1}}, "HSE06-D3(BJ) against r²SCAN+rVV10": {"on_each_member's_sign": {"agree": 4, "disagree": 0}, "on_each_pair's_order": {"agree": 5, "disagree": 0, "too_close_to_tell": 1}, "mean_difference": 0.128, "mean_absolute_difference_as_percent_of_the_mean_size": 13.5, "mean_absolute_difference_in_changes_between_members_as_percent_of_their_mean_size": 10.2}, "rev-vdW-DF2 against r²SCAN+rVV10": {"on_each_member's_sign": {"agree": 4, "disagree": 0}, "on_each_pair's_order": {"agree": 5, "disagree": 0, "too_close_to_tell": 1}, "mean_difference": 0.0675, "mean_absolute_difference_as_percent_of_the_mean_size": 10.3, "mean_absolute_difference_in_changes_between_members_as_percent_of_their_mean_size": 21.6}, "RPBE against r²SCAN+rVV10": {"on_each_member's_sign": {"agree": 4, "disagree": 0}, "on_each_pair's_order": {"agree": 5, "disagree": 0, "too_close_to_tell": 1}, "mean_difference": 0.155, "mean_absolute_difference_as_percent_of_the_mean_size": 16.4, "mean_absolute_difference_in_changes_between_members_as_percent_of_their_mean_size": 19.8}}}, {"quantity": "the reaction energy, in eV", "methods_and_checks": ["Plane-wave PAW DFT on slabs in the DFT code, with no zero-point terms. A learned potential proposed the structures, r²SCAN+rVV10 converged them, and any other method is a single point on those. This sort of step missed our check against measurements. Against a barrier that we estimated from the measured lifetime of SiH₃ on Si(001) and an assumed prefactor, with zero-point terms added and the lowest of our mechanisms, r²SCAN+rVV10 was 0.34 eV too low (36% of its size). On the same structures the error was 0.34 eV (37%) in HSE06-D3(BJ), 0.53 eV (56%) in rev-vdW-DF2, 0.40 eV (43%) in RPBE. RPBE has no dispersion term, so can put a state that dispersion binds, as it does a large adsorbed molecule, far too high. The methods' agreement is therefore also counted without it."], "members": [{"member": "BH₂* → BH* + H*, at the two atoms of one dimer (Ge–BH₂ and Ge–H)", "note": "Its own record lists a doubt.", "r²SCAN+rVV10": -1.0, "HSE06-D3(BJ)": -0.83, "rev-vdW-DF2": -0.81, "RPBE": -0.76}, {"member": "GeH₃* → GeH₂* + H*, at the two atoms of one dimer (Ge–GeH₃ and Ge–H)", "note": "Its own record lists a doubt. In one of its states a bare dimer is flat, and the methods disagree on what that costs.", "r²SCAN+rVV10": -1.07, "HSE06-D3(BJ)": -1.01, "rev-vdW-DF2": -0.97, "RPBE": -0.87}, {"member": "PH₂* → PH* + H*, at the two atoms of one dimer (Ge–PH₂ and Ge–H)", "note": "Its own record lists a doubt. In one of its states a bare dimer is flat, and the methods disagree on what that costs.", "r²SCAN+rVV10": -0.69, "HSE06-D3(BJ)": -0.59, "rev-vdW-DF2": -0.61, "RPBE": -0.54}, {"member": "SiH₃* → SiH₂* + H*, at the two atoms of one dimer (Ge–SiH₃ and Ge–H)", "note": "Its own record lists a doubt. In one of its states a bare dimer is flat, and the methods disagree on what that costs.", "r²SCAN+rVV10": -0.94, "HSE06-D3(BJ)": -0.87, "rev-vdW-DF2": -0.82, "RPBE": -0.74}], "agreement": {"margin": 0.03, "all methods but RPBE": {"on_each_member's_sign": {"agree": 4, "disagree": 0}, "on_each_pair's_order": {"agree": 5, "disagree": 1}}, "all methods": {"on_each_member's_sign": {"agree": 4, "disagree": 0}, "on_each_pair's_order": {"agree": 5, "disagree": 1}}, "HSE06-D3(BJ) against r²SCAN+rVV10": {"on_each_member's_sign": {"agree": 4, "disagree": 0}, "on_each_pair's_order": {"agree": 5, "disagree": 1}, "mean_difference": 0.1, "mean_absolute_difference_as_percent_of_the_mean_size": 10.8, "mean_absolute_difference_in_changes_between_members_as_percent_of_their_mean_size": 30.0}, "rev-vdW-DF2 against r²SCAN+rVV10": {"on_each_member's_sign": {"agree": 4, "disagree": 0}, "on_each_pair's_order": {"agree": 5, "disagree": 0, "too_close_to_tell": 1}, "mean_difference": 0.122, "mean_absolute_difference_as_percent_of_the_mean_size": 13.2, "mean_absolute_difference_in_changes_between_members_as_percent_of_their_mean_size": 29.2}, "RPBE against r²SCAN+rVV10": {"on_each_member's_sign": {"agree": 4, "disagree": 0}, "on_each_pair's_order": {"agree": 5, "disagree": 0, "too_close_to_tell": 1}, "mean_difference": 0.197, "mean_absolute_difference_as_percent_of_the_mean_size": 21.4, "mean_absolute_difference_in_changes_between_members_as_percent_of_their_mean_size": 22.5}}}]}